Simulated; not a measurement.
{"formula": "Gd2Cu(SO4)2(TeO3)2", "space_group": "P-1", "property": "band gap and magnetic moments under pressure", "method": {"name": "r²SCAN, from cells of slightly less and more volume with the shape and atoms relaxed, at 0 K", "program": "dft", "known_error": "In our tests of r²SCAN on nine mostly stiff crystals without moments, the gap's dE/d ln V was on average 1.0 eV from the measured one and its dE/dP 7 meV per GPa, though a soft crystal's error per GPa can be many times that, and those tests say nothing of a magnet's slopes."}, "notes": ["The slopes leave out spin–orbit coupling, which can change them.", "The remaining notes are on the crystal's structure and ground state.", "r²SCAN can choose the wrong magnetic order, or give one to a crystal that really has none."], "caution": "The crystal's structure or ground state is in some doubt; see the notes after the results.", "values": {"gap_slope_with_pressure_meV_per_GPa": 35.6, "gap_slope_with_log_volume_eV": -1.95, "least_direct_gap_slope_with_log_volume_eV": -2.02, "log_moment_slope_with_log_volume": 0.0, "hydrostatic_bulk_modulus_GPa": 54.9}, "structure": {"cell": {"a": 5.19, "b": 7.913, "c": 8.203, "alpha": 62.19, "beta": 74.17, "gamma": 85.37}, "sites": [["Gd", "2i", 0.0676, 0.25, 0.5203], ["Cu", "1a", 0, 0, 0], ["Te", "2i", 0.4923, 0.7298, 0.1504], ["S", "2i", 0.256, 0.7452, 0.753], ["O", "2i", 0.1387, 0.7444, 0.9365], ["O", "2i", 0.1493, 0.5835, 0.7422], ["O", "2i", 0.1791, 0.9191, 0.595], ["O", "2i", 0.2539, 0.9281, 0.1534], ["O", "2i", 0.2584, 0.5613, 0.3861], ["O", "2i", 0.2703, 0.1858, 0.7606], ["O", "2i", 0.4499, 0.2605, 0.2822]], "relaxed_in": "r²SCAN", "starting_structure": "a measured one from the Crystallography Open Database"}, "ground_state": {"method": "r²SCAN", "program": "dft", "energy_above_hull_meV_per_atom": 0, "band_gap_eV": 1.72, "band_gap_with_spin_orbit_eV": 1.71, "magnetic_order": "antiferromagnetic"}, "notes_on_the_results": {"notes": ["With 2% less and more volume (steps of 0.02 in ln V), and the shape and atoms relaxed, in the same magnetic order, the pressure changes by +1.21 and −0.99 GPa, which is a bulk modulus of 54.9 GPa. Each 1% of volume changes a by 0.28%, b by 0.29% and c by 0.32%, and the angles too.", "The r²SCAN gap changes by +40 meV when squeezed and by −39 meV when stretched, so dE/d ln V is −1.95 eV and dE/dP is 35.6 meV per GPa.", "The least direct gap changes by +41 meV when squeezed and by −40 meV when stretched, so its dE/d ln V is −2.02 eV and its dE/dP is 36.9 meV per GPa.", "The integral of the spin density's size, which is 0.72 μB per atom, changes by 0.00% when squeezed and by 0.00% when stretched, so d ln m/d ln V is 0.00.", "The remaining notes are on the crystal's structure and ground state.", "Without a U, the gap in r²SCAN of a compound with moments on an open d shell can be several times too narrow."]}, "run_times": {"this_property": ["r²SCAN relaxation in a fixed cell, 9 runs (42 atoms, 80 k-points, spin-polarised): from 2.3 min (5 steps) to 4.0 min (7 steps) on 16 vCPUs (AMD EPYC), summing to 27 min.", "r²SCAN single point with band energies, 3 runs (42 atoms, 80 k-points, bands at 62 k-points, spin-polarised): 70 to 92 s each on 16 vCPUs (AMD EPYC), summing to 4.2 min.", "Together these used 8.4 vCPU-hours."]}}